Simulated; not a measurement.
{"material": "amorphous Si₅₄H₄₆ at 1.951 g/cm³", "nominal_atomic_percent": {"H": 46.0, "Si": 54.0}, "how_its_cells_were_made": "Learned potentials (NEPs) cooled 6 melts of about 148 atoms (starting temperature 2000 to 2200 K) at 4.4 to 19 K/ps, at the stated density. Of several coolings of each, the amorphous one of lowest energy was annealed by the learned potential PET-MAD. The amorphous ones were 6 from NEP89. VASP, in r²SCAN+rVV10 without spin, then relaxed each glass's atoms at 0 K. Springs hindered gas molecules from forming while it was hot. The density is an input. So fast a quench leaves far more dangling bonds than a real film has, and the composition may really crystallise or unmix.", "cell": "Number 2 of 6. One cell's values scatter about the glass's.", "atoms_in_the_cell": {"H": 68, "Si": 80}, "structure": {"method": "A learned potential's quench, last relaxed in r²SCAN+rVV10 by our DFT code.", "cubic_cell_side_angstrom": 12.537, "positions_angstrom": {"H": [[9.88, 5.54, 1.4], [0.88, 10.57, 1.21], [8.63, 10.42, 2.07], [1.04, 5.2, 5.68], [6.02, 1.87, 10.91], [0.08, 3.44, 7.11], [8.0, 2.7, 11.46], [5.57, 8.48, 3.91], [1.94, 8.34, 8.0], [11.73, 10.97, 6.72], [5.87, 2.92, 3.2], [8.99, 3.57, 2.71], [9.57, 1.41, 1.62], [1.82, 0.42, 7.73], [9.52, 12.29, 4.92], [1.15, 5.48, 12.52], [11.09, 6.17, 8.5], [2.33, 3.26, 4.45], [8.77, 10.34, 4.58], [10.87, 3.83, 2.35], [12.34, 1.08, 8.55], [6.04, 0.33, 2.84], [2.34, 3.63, 1.54], [11.89, 7.81, 5.26], [12.25, 4.13, 11.73], [12.04, 5.45, 1.8], [0.68, 3.57, 2.69], [1.46, 1.3, 1.45], [5.36, 8.57, 6.29], [12.48, 10.42, 3.3], [10.27, 8.55, 7.04], [12.07, 3.58, 4.98], [3.21, 11.16, 5.29], [10.21, 1.36, 8.54], [0.91, 11.75, 5.06], [1.46, 10.87, 7.46], [11.12, 11.68, 9.1], [2.48, 7.57, 10.58], [11.67, 12.08, 1.57], [9.43, 7.29, 3.27], [9.77, 4.23, 9.72], [10.5, 1.99, 4.52], [10.27, 7.89, 1.31], [0.94, 2.12, 12.08], [6.37, 10.5, 2.65], [1.34, 8.79, 4.45], [6.39, 5.24, 2.37], [12.36, 3.29, 9.48], [9.54, 11.07, 7.05], [3.51, 9.3, 4.99], [0.14, 1.04, 6.47], [10.16, 10.94, 2.92], [7.4, 2.22, 2.01], [4.72, 3.76, 1.76], [12.52, 8.53, 1.33], [3.52, 9.87, 7.01], [10.88, 10.03, 5.04], [5.6, 1.71, 0.85], [10.05, 4.92, 4.38], [1.9, 10.8, 3.37], [11.35, 5.63, 6.12], [10.81, 0.1, 3.12], [6.8, 4.2, 0.66], [6.63, 0.66, 9.53], [9.92, 6.93, 5.33], [7.17, 12.17, 4.87], [10.59, 4.12, 7.44], [9.79, 4.09, 12.1]], "Si": [[12.19, 8.51, 12.39], [6.01, 5.7, 7.45], [5.35, 11.55, 2.96], [0.68, 8.32, 5.7], [12.45, 6.22, 2.99], [6.38, 4.86, 11.93], [3.3, 3.12, 11.53], [4.3, 5.86, 12.23], [4.1, 8.3, 4.08], [11.09, 10.02, 3.58], [8.87, 11.17, 8.38], [2.81, 1.27, 2.09], [2.12, 10.35, 1.97], [0.83, 3.43, 8.39], [7.22, 8.13, 0.89], [3.31, 6.38, 10.16], [11.99, 6.33, 11.67], [4.36, 2.54, 0.99], [6.3, 8.82, 9.66], [1.92, 6.45, 6.45], [9.93, 9.57, 9.81], [5.46, 3.21, 10.6], [2.26, 1.61, 8.52], [7.48, 12.3, 0.12], [3.75, 11.8, 1.39], [12.19, 2.78, 12.36], [2.51, 1.77, 4.36], [2.44, 4.84, 0.66], [4.04, 12.08, 10.31], [0.81, 12.01, 11.27], [7.99, 6.57, 11.8], [10.42, 10.04, 12.06], [8.46, 1.32, 11.16], [6.05, 9.89, 6.1], [7.85, 2.69, 7.71], [8.0, 2.51, 5.4], [12.18, 6.7, 9.37], [8.81, 0.93, 8.87], [12.12, 5.06, 5.0], [11.85, 0.29, 9.71], [9.95, 5.53, 12.45], [5.84, 2.87, 4.69], [8.2, 0.97, 2.04], [5.26, 11.66, 12.2], [8.39, 10.19, 0.62], [5.8, 3.55, 8.35], [1.03, 9.74, 10.93], [7.8, 7.77, 3.14], [8.77, 4.2, 4.02], [12.0, 2.92, 2.13], [2.46, 1.08, 10.76], [8.35, 7.76, 9.84], [1.63, 5.61, 8.66], [8.32, 0.45, 4.39], [7.0, 5.67, 3.66], [4.89, 7.88, 0.63], [11.49, 1.28, 3.66], [4.65, 11.51, 5.13], [9.21, 7.77, 6.33], [10.71, 1.28, 11.48], [3.32, 8.91, 8.12], [11.51, 12.04, 0.11], [10.83, 7.89, 2.68], [0.62, 0.67, 5.12], [9.39, 4.33, 8.28], [4.83, 7.29, 8.65], [7.93, 9.19, 4.97], [3.09, 8.3, 2.02], [4.44, 1.26, 5.48], [3.44, 6.17, 4.71], [6.63, 10.61, 8.18], [0.24, 10.05, 7.21], [5.05, 9.44, 11.52], [8.25, 6.36, 7.93], [5.42, 5.11, 5.25], [3.2, 9.91, 10.2], [4.4, 1.85, 7.68], [5.55, 0.06, 8.7], [2.22, 6.23, 2.65], [12.14, 9.02, 9.18]]}}, "density": {"method": "It's an input.", "g_per_cm3": 1.95}, "pressure": {"method": "The static pressure at that density, in r²SCAN+rVV10 by our DFT code.", "known_error": "It was within 1.5 GPa of VASP's in 19 films. It depends on the quench, and isn't a prediction of a deposited film's stress.", "gpa": 4.7}, "thermal_conductivity": {"method": "Calculated by the harmonic theory of Allen and Feldman, in r²SCAN+rVV10 without spin, by our plane-wave PAW DFT code. That relaxed the cell's atoms again at its volume, to 0.003 eV/Å, and found its force constants by perturbation theory, at 500 eV and the k-point (¼, ¼, ¼). They were interpolated to 4×4×4 wavevectors. The long-ranged forces of the Born charges are left out in this cell, where the filled and empty levels at that k-point, which may be a defect's, lie within 0.5 eV, and the levels there are smeared by 0.05 eV. A mode's diffusivity sums its couplings to the others by the heat flux, and we gave that sum's delta function a Gaussian's standard deviation of 1.1 meV, which is four spacings of the lower half of the modes. The modes have Bose–Einstein statistics, and the structure is frozen at every temperature. Anharmonicity, the long free paths of sound waves, any electrons' heat and a film's interfaces are left out.", "known_error": "It failed its check, and can read far too low. For 17 films of silicon nitride, silicon and carbon at room temperature, it gave a median 0.7 of the measured value, and 0.4 to 1.0 for eight in ten. It told them apart no better than one constant does. Hydrogenated silicon came out at a third of the measured value, and a bulk diamond-like carbon at under a tenth. Three carbon films read 0.8 to 1.5 at room temperature, and 0.4 to 0.9 at 100 K.", "at_300_k_w_per_m_k": 0.54, "along_x_y_and_z_at_300_k_w_per_m_k": [0.538, 0.555, 0.526], "by_temperature_w_per_m_k": {"100 K": 0.333, "150 K": 0.418, "200 K": 0.474, "250 K": 0.513, "300 K": 0.54, "400 K": 0.572, "500 K": 0.59, "600 K": 0.601}}, "run_times": ["r²SCAN+rVV10 relaxation, perturbation theory and Allen–Feldman sums in our DFT code (148 atoms): 2,035 s on 16 vCPUs (AMD EPYC)."]}